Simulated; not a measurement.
{"formula": "InSn2Br5", "space_group": "I4/mcm", "property": "spin–orbit splittings at the band edges", "method": {"name": "r²SCAN with spin–orbit coupling", "program": "dft", "known_error": "In our tests on 11 semiconductors with no atom heavier than tellurium, r²SCAN's split-off energies were typically 5% under the measured ones (in Carrier and Wei, arXiv:cond-mat/0403409), while its gaps are usually too narrow, and its spin splittings have had only one test against measurement (Sakano et al., arXiv:1205.3005)."}, "notes": ["The bands, and so the gap, were made self-consistent with spin–orbit coupling, with no atom moved.", "The crystal has an inversion, which with time reversal keeps every level twofold, so no band's spins are split.", "Coordinates of k are in the reciprocal axes of the conventional cell.", "The remaining notes are on the crystal's structure and ground state.", "The gap of a halide in r²SCAN+rVV10 is typically 25 to 35% too narrow, by our tests."], "structure": {"cell": {"a": 8.277, "c": 14.22}, "sites": [["In", "4a", 0, 0, 0.25], ["Sn", "8h", 0.1742, 0.6742, 0], ["Br", "4c", 0, 0, 0], ["Br", "16l", 0.1605, 0.6605, 0.3602]], "relaxed_in": "r²SCAN+rVV10", "starting_structure": "a calculated one from the Materials Project"}, "values": {"r²SCAN_gap_without_the_coupling_eV": 2.37, "r²SCAN_gap_with_the_coupling_eV": 2.32, "valence_top_at": "near k = (0.58, 0.42, 0)", "conduction_bottom_at": "zone-boundary point k = (0, 0, 1)", "valence_spin_splitting_meV": 0, "valence_spin_splitting_coefficient_α_eV_Å": 0, "conduction_spin_splitting_meV": 0, "conduction_spin_splitting_coefficient_α_eV_Å": 0}, "ground_state": {"method": "r²SCAN+rVV10", "program": "dft", "energy_above_hull_meV_per_atom": 0, "magnetic_order": "none"}, "notes_on_the_results": {"notes": ["Without the coupling, neither edge is a threefold level that lies clear of the other bands, so no split-off energy is given."]}, "run_times": {"this_property": ["r²SCAN single point, 2 runs (16 atoms): 11 s (3×3×3 k-mesh) and 11 s (75 k-points) on 4 vCPUs (AMD EPYC).", "r²SCAN single point with band energies (16 atoms, 3×3×3 k-mesh, bands at 38 k-points): 12 s on 16 vCPUs (AMD EPYC).", "r²SCAN single point with band energies, 2 runs (16 atoms, 3×3×3 k-mesh): 11 s (bands at 10 k-points) and 17 s (bands at 26 k-points) on 4 vCPUs (AMD EPYC).", "r²SCAN+SOC single point with band energies (16 atoms, 3×3×3 k-mesh, with a search for the band edges over many further k-points): 15 s on 16 vCPUs (AMD EPYC).", "Together these used 11 vCPU-minutes."]}}